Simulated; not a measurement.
{"formula": "Hf3VRu2", "space_group": "P4/mmm", "property": "plasma frequency and Fermi velocity", "method": {"name": "r²SCAN", "program": "The DFT code and BoltzTraP2 26.3.1", "known_error": "In our tests on 28 metals, its plasma frequencies missed the measured ones by 13% in the median and were mostly too high, most of all in the magnets Fe and FeSn, at 1.7 and 2.6 times the measured."}, "notes": ["BoltzTraP2 interpolated the bands from 4350 irreducible k-points. The sums over the Fermi surface are at 300 K, without spin–orbit coupling. The plasma frequency is Drude's, unscreened. All electrons are taken to have one mean free path λ, which isn't calculated. Correlations that make electrons heavier are left out.", "These are the figures of the magnetic order that is given, and can change much with that order.", "The remaining notes are on the crystal's structure and ground state.", "r²SCAN can give a metal moments that are too large, or that the real one lacks, and can choose the wrong order."], "structure": {"cell": {"a": 3.259, "c": 9.858}, "sites": [["Hf", "1a", 0, 0, 0], ["Hf", "2g", 0, 0, 0.3252], ["V", "1d", 0.5, 0.5, 0.5], ["Ru", "2h", 0.5, 0.5, 0.1638]], "relaxed_in": "r²SCAN", "starting_structure": "a calculated one from the Alexandria database"}, "values": {"plasma_frequency_eV": 2.82, "rms_fermi_velocity_1e5_m_per_s": 4.94, "resistivity_times_mean_free_path_1e-16_ohm_m2": 33.0, "lowest_plasma_frequency_eV": 2.58, "highest_plasma_frequency_eV": 2.93, "resistivity_times_mean_free_path_along_best_axis_1e-16_ohm_m2": 30.7, "resistivity_times_mean_free_path_along_worst_axis_1e-16_ohm_m2": 38.8}, "ground_state": {"method": "r²SCAN", "program": "dft", "energy_above_hull_meV_per_atom": 0, "magnetic_order": "antiferromagnetic"}, "notes_on_the_results": {"notes": ["The plasma frequency is 2.93 eV in the ab plane and 2.58 along c, with a root mean square of 2.82. On their own k-mesh, these sums have 0.22 states per eV and atom at the Fermi level.", "The resistivity times λ is 30.7 × 10⁻¹⁶ Ω m² in the ab plane and 38.8 along c, with a harmonic mean of 33.0."]}, "run_times": {"this_property": ["r²SCAN single point with band energies, 21 runs (12 atoms, 512 k-points, spin-polarised): from 38 s (bands at 108 k-points) to 1.9 min (bands at 543 k-points) on 16 vCPUs, summing to 31 min.", "BoltzTraP2, band interpolation and Boltzmann transport, 5 runs (12 atoms): from 7 s (20 bands, 46 irreducible k-points) to 25 s (20 bands, 1,624 irreducible k-points) on 4 vCPUs (Intel Xeon), summing to 56 s.", "BoltzTraP2, band interpolation and Boltzmann transport (12 atoms, 20 bands, 4,350 irreducible k-points): 1.7 min on 32 vCPUs (Intel Xeon).", "Together these used 9.2 vCPU-hours."]}}